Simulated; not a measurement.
{"formula": "NaNi3(CO3)4", "space_group": "R32", "property": "band gap", "method": {"name": "HSE06, without phonons or spin–orbit coupling", "program": "dft", "known_error": "In our tests HSE06 and r²SCAN disagreed on which magnets are half-metals, as on Co₂MnSi and Co₂FeSi, and we have no test of one spin's gap against measurement."}, "notes": ["HSE06 exaggerates a metal's splitting of the spins, and can make a half-metal of one that really has no such gap, or no moments.", "The calculation keeps the crystal's symmetry, so it could miss a gap that needs orbitals or charges to order, or atoms to pair.", "The remaining notes are on the crystal's structure and ground state.", "r²SCAN+U can choose the wrong magnetic order, or give one to a crystal that really has none."], "caution": "The crystal's structure or ground state is in some doubt; see the notes after the results.", "values": {"band_gap_eV": 0.0, "gap_of_one_spin_eV": 5.34, "sizes_of_the_largest_moments_within_atomic_spheres_μB": {"Ni": 1.64}}, "structure": {"cell": {"a": 9.41, "c": 7.681}, "sites": [["Na", "3a", 0, 0, 0], ["Ni", "9d", 0.5425, 0, 0], ["C", "3b", 0, 0, 0.5], ["C", "9e", 0.4552, 0, 0.5], ["O", "9e", 0.5933, 0, 0.5], ["O", "9e", 0.8639, 0, 0.5], ["O", "18f", 0.0086, 0.2055, 0.1901]], "relaxed_in": "r²SCAN+U (U = 2.4 eV on Ni)", "starting_structure": "a calculated one from the Alexandria database"}, "ground_state": {"method": "r²SCAN+U", "program": "dft", "energy_above_hull_meV_per_atom": 35, "band_gap_eV": 0.0, "magnetic_order": "ferromagnetic"}, "notes_on_the_results": {"notes": ["It is a half-metal in HSE06: the minority spin has a gap of 5.34 eV, with the Fermi level about 0.8 eV above the gap's lower edge.", "In r²SCAN+U it is a half-metal too.", "The remaining notes are on the crystal's structure and ground state.", "The ground state's Fermi level lies about 0.3 eV below a gap of about 3.3 eV, with 1 hole between them for every 20 atoms. A functional without exact exchange, or a high symmetry, can spread out a carrier that the real crystal traps.", "The crystal comes out as a metal with its U, which suits insulators: a U favours moments, and an order of charges or orbitals that would open a gap can be missed."]}, "run_times": {"this_property": ["HSE06 single point with band energies, 2 runs (20 atoms, 100 k-points, bands at 4 k-points, spin-polarised): 2.7 to 3.2 min each on 16 vCPUs (Intel Xeon).", "PBEsol+U single point, 2 runs (20 atoms, 3×3×3 k-mesh, spin-polarised): 7 to 13 s each on 4 vCPUs (Intel Xeon).", "PBEsol+U search for the lowest filling of the orbitals (20 atoms, 3×3×3 k-mesh, spin-polarised, light settings): 9 s on 4 vCPUs (Intel Xeon).", "Together these used 96 vCPU-minutes."]}}